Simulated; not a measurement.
{"formula": "Sc3FeGa3Sn2", "space_group": "P-62m", "property": "magnetic moments under pressure", "method": {"name": "r²SCAN, from cells of slightly less and more volume with the shape and atoms relaxed, at 0 K", "program": "dft", "known_error": "In our tests of r²SCAN on three strongly magnetic metals, the net moment's fall with pressure was within 12% of the measured one in two of them, but three times too small in YFe₂, and in 29 crystals whose d ln m/d ln V was 1 or more, another meta-GGA found no magnetic order in half, and typically differed by a factor of two in the rest."}, "notes": ["The values leave out spin–orbit coupling.", "The remaining notes are on the crystal's structure and ground state.", "r²SCAN puts the magnetic metals Cr, Fe and Co too low in energy beside many of their compounds, so one that has been made can seem unstable, most of all where that element is among its competing phases.", "r²SCAN can give a metal moments that are too large, or that the real one lacks, and can choose the wrong order."], "values": {"log_moment_slope_with_log_volume": 2.86, "hydrostatic_bulk_modulus_GPa": 79.8}, "structure": {"cell": {"a": 7.015, "c": 4.066}, "sites": [["Sc", "3f", 0.3706, 0, 0], ["Fe", "1a", 0, 0, 0], ["Ga", "3g", 0.7789, 0, 0.5], ["Sn", "2d", "1/3", "2/3", 0.5]], "relaxed_in": "r²SCAN", "starting_structure": "a calculated one from the Alexandria database"}, "ground_state": {"method": "r²SCAN", "program": "dft", "energy_above_hull_meV_per_atom": 82, "magnetic_order": "antiferromagnetic"}, "notes_on_the_results": {"notes": ["With 2% less and more volume (steps of 0.02 in ln V), and the shape and atoms relaxed, in the same magnetic order, the pressure changes by +1.67 and −1.53 GPa, which is a bulk modulus of 79.8 GPa. Each 1% of volume changes a by 0.36% and c by 0.27%.", "The integral of the spin density's size, which is 0.24 μB per atom, changes by −5.93% when squeezed and by +5.51% when stretched, so d ln m/d ln V is 2.86."]}, "run_times": {"this_property": ["r²SCAN relaxation in a fixed cell, 5 runs (18 atoms, 294 k-points, spin-polarised): from 31 s (3 steps) to 1.8 min (4 steps) on 16 vCPUs, summing to 4.7 min."]}}